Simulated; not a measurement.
{"formula": "ZnAl2Se2S2", "space_group": "Pm", "property": "refractive index and optical absorption", "method": {"name": "r²SCAN by independent particles, moved to HSE06's gap, without excitons, local fields, phonons or spin–orbit coupling", "program": "dft", "known_error": "In our tests on 54 crystals with direct gaps over 1.2 eV, it missed the refractive index measured below the gap by 3% on average, while Abbe numbers were about a quarter too high, and absorption near the edge was often only half the measured."}, "notes": ["The onsets share the error of HSE06's gap. In our tests on 150 semiconductors to which it gave 1 to 4 eV, HSE06 missed the measured gap by 0.3 eV on average, and was up to about 1 eV too narrow in ionic ones.", "The remaining notes are on the crystal's structure and ground state.", "The gap in r²SCAN is typically 20 to 30% too narrow, by our tests."], "caution": "The crystal's structure or ground state is in some doubt; see the notes after the results.", "values": {"refractive_index_at_long_wavelengths": 2.27, "electronic_permittivity": 5.14, "refractive_index_at_589_nm": 2.36, "refractive_index_at_589_nm_by_polarisation": {"along b": 2.33, "at 24° from c": 2.37, "at 23° from a": 2.38}, "birefringence_at_long_wavelengths": 0.049, "birefringence_at_589_nm": 0.056, "abbe_number": 19, "onset_of_direct_absorption_at_1_per_μm_eV": 3.81, "onset_above_band_gap_eV": 0.8, "onset_of_direct_absorption_at_10_per_μm_eV": 4.44, "direct_absorption_at_589_nm_per_μm": 0, "efficiency_of_an_ideal_solar_cell_0.5_μm_thick_by_direct_absorption_percent": 0.9}, "structure": {"cell": {"a": 6.276, "b": 3.763, "c": 6.833, "beta": 90.42}, "sites": [["Zn", "1a", 0, 0, 0], ["Al", "1b", 0.0112, 0.5, 0.482], ["Al", "1b", 0.4484, 0.5, 0.8019], ["Se", "1a", 0.8435, 0, 0.323], ["Se", "1b", 0.8463, 0.5, 0.8101], ["S", "1a", 0.3686, 0, 0.982], ["S", "1b", 0.3583, 0.5, 0.4942]], "relaxed_in": "r²SCAN", "starting_structure": "a calculated one from the Materials Project"}, "ground_state": {"method": "r²SCAN", "program": "dft", "energy_above_hull_meV_per_atom": 60, "magnetic_order": "none"}, "notes_on_the_results": {"notes": ["Every transition is moved up by 0.52 eV, which makes the least direct gap 3.01 eV, as in HSE06. That is also its band gap, to within 0.02 eV.", "The transition across r²SCAN's least direct gap, at Γ, is weak: its Kane energy 2|p|²/m is 0.36 eV, as a mean over polarisations. The first transition at that point whose mean Kane energy is 1 eV or more lies 0.77 eV higher.", "Direct absorption that is under 1 per μm, but can still matter in a thick piece, begins at the least direct gap of 3.01 eV.", "Some polarisation reaches 1 per μm at 3.76 eV, and at 3.93 eV all of them do, a spread of 0.17 eV. The first polarisation lies along b and the last at 38° from c, 90° apart.", "Up to 10 eV, the mean ε₂, smoothed by 0.1 eV, has a peak of 9.8 at 7.1 eV.", "Sunlight (AM1.5G) offers 1.9 mA/cm² above the band gap of 3.00 eV, of which a film 500 nm thick on a mirror, with no reflection at its front, absorbs 0.4. With only the radiative loss of a perfect absorber with that gap, a film's efficiency would be 0.9%.", "The remaining notes are on the crystal's structure and ground state.", "Another structure of this formula, one from the Materials Project in space group C2, lies 51 meV per atom below the crystal."]}, "run_times": {"this_property": ["HSE06 single point with band energies (7 atoms, 72 k-points, bands at 5 k-points): 15 s on 16 vCPUs (AMD EPYC).", "r²SCAN single point with independent-particle optics (7 atoms, 96 k-points, 62 bands, k·p interpolation between the k-points): 44 s on 4 vCPUs (AMD EPYC).", "r²SCAN single point with independent-particle optics (7 atoms, 96 k-points, 1 k-point for the optics, 13 empty bands): 16 s on 4 vCPUs (AMD EPYC).", "Together these used 8.0 vCPU-minutes."]}}